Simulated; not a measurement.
{"film": "amorphous In–Mg–Zn oxide (In:Mg:Zn = 3:1:2)", "defect": "one H in an oxygen vacancy", "series": "Single H atoms in oxygen vacancies in amorphous In–Mg–Zn oxide (In:Mg:Zn = 3:1:2), from site to site", "method": "Plane-wave PAW DFT in our DFT code, at the one k-point (¼, ¼, ¼) and at the film's own fixed lattice. r²SCAN found the structures, with the middle of a smooth cutoff at 330 eV in the searches and then at 540 eV. HSE06, DD-PBE0 and HISS are single points at those structures, at 510 eV. DD-PBE0 has 1/ε∞ = 0.265 of exact exchange, by the film's calculated ε∞, and HISS is a double range-separated hybrid. An even number of electrons was relaxed without spin, and then tested for a lower magnetic state in r²SCAN, but in the hybrids only at saddles with a narrow gap. \"HSE06, relaxed\" is no single point, but has each structure converged again in HSE06. At each charge DFT relaxed starting structures about the site, and for a full shell that stayed there a learned potential proposed more. The lowest form at the site was taken, which needn't be the lowest in the cell. Where hops were searched, it then settled, step by step, into any lower minimum that it reaches with its electrons kept, either over less than 0.2 eV or, if that minimum is no hop away, by a way no higher than its lowest hop. Values are for the settled form unless they say otherwise. Only forms with the H on metal were searched, and a hydroxyl beside trapped electrons may lie lower, as one did by 1.1 eV in r²SCAN in a cell of amorphous SnO₂. Further electrons count as the defect's if a metal within 4.2 Å of the H has a good share of them, so their trap may be a new bond beside it. Some starts at −1 moved metals, an O or the H by 1 to 3 Å to make room for one, and how fast such a form arises is unknown. The learned potential followed up only the first round of those starts, and only where that gave a new or lower form. A formation energy has the Fermi level at the conduction edge, counts O from ½O₂ and H from ½H₂ at rest, and has Kumagai and Oba's correction for a charge's images. A level (q/q′) is the Fermi level at which those charges tie. Levels are counted from the same method's conduction edge in the perfect cell, with its atoms at rest, so a negative one is in the gap and a positive one in the band. That edge is at Γ, from a 2×2×2 mesh. Electrons that spread over more than a quarter of the atoms are the band's, and give no value. Atoms' shares and charges, lengths and harmonic wavenumbers are r²SCAN's. A free energy adds the ideal gas and three modes for each atom that comes or goes, and no other change in the film's vibrations or edges. To see whether the glass itself had relaxed, each full shell's form was undone, with any missing O put back in the best of up to 25 holes. A form one hop away wasn't, and may include such a gain. It's the end of one of the lowest few hops, and others may end lower. A metal counts as bonded to O and to H within 2.65 and 2.45 Å for In, 2.65 and 2.45 Å for Mg and 2.5 and 2.25 Å for Zn. A bond to O is broken or made if it passes that by 0.15 Å on both sides. Coordinates are in Å from the O, the vacant site, the H or the middle of two H.", "film's_making": "The film is modelled by 6 cubic and periodic cells of 162 atoms, with no surface and no hydrogen of their own. They're fully oxidised (In at +3, Mg at +2, Zn at +2), so no cation dopes them, and they have no carriers. A learned potential cooled each from a melt, at 30 K/ps from 1,900 to 700 K, at no pressure. Its cations began mixed at random, and cells so small can't show whether they would separate. 1 more of this film's cells was dropped for beginning to crystallise. r²SCAN relaxed the cells to zero pressure, though a cube keeps a shear stress, mostly of 1 to 2 GPa, and aged them: it put a vacancy (neutral, and +2) or a proton at each O, or a hydride beside each metal atom, relaxed, undid that and relaxed again, and kept forms that were over 0.04 eV lower with no O–O or metal–metal bond. A wider search can still find lower ones. A sputtered or ALD film isn't made so, and its structure may differ.", "known_errors": "A random sample of defects was repeated, across some tens of amorphous oxides of In or Sn with various other cations. At the same structures, 34 r²SCAN levels differed in VASP by 0.03 eV, and 70 formation energies by 0.05 (root mean squares; 2 and 4% of the gap). From each method's conduction edge, 136 levels lay on average 0.53 eV higher in r²SCAN than in the RPA with G₀W₀'s edge, and 0.38 higher in HSE06 (20 and 14% of G₀W₀'s gap). DD-PBE0's and HISS's differed from the RPA's by 2 and 4% of it (root mean squares), though their gaps are 19 and 23% wider. None of those was a one-electron level, or that of a hydroxyl's own search. The following tests are of the same methods in amorphous In–Ga–Zn oxides, and not in this film. At 34 sites r²SCAN's search was repeated with twice the effort and another seed. Of their 60 forms, 49 kept their energy within 0.05 eV. Seven came out lower, by up to 0.4 eV (about 30% of r²SCAN's gap), and four higher, by up to 0.75. Forms in five compositions were relaxed again in cells eight times as large, in r²SCAN at the lower cutoff and with no new search. Some bare vacancies then gave their electrons to the band, and fell by 0.4 to 1.5 eV (30% of r²SCAN's gap or more), so the small cell can hold forms that a film wouldn't. They were all three neutral ones whose filled level lay within 0.3 eV of the conduction edge, three of 13 from there to 0.7, and seven of nine at +1 within 0.6, but none of 13 deeper forms. With electrons kept at the defect, 39 levels moved by 0.05 eV (root mean square; 4% of that gap), and 81 formation energies by 0.06, but 20 others, in which more than five atoms move over 0.5 Å, by 0.18 (15%). Those tests were made before starts that rearrange the film were added at −1. With about twice the starts, that form's energy then stayed within 0.05 eV at 11 of 16 sites, fell at two, by up to 0.7 eV (about half of r²SCAN's gap), and rose at three, by up to 0.5. In cells eight times as large, 20 forms with two electrons trapped beside one H were relaxed again too. Five of the nine whose filled level lay over r²SCAN's conduction edge or within 0.3 eV of it gave them to the band, but none of 11 deeper ones. With their electrons kept, their levels moved by 0.05 eV (root mean square; 3% of r²SCAN's gap).", "lab_check": "Nothing that this method gives for defects in this film has been checked against measurements. Against six measured amorphous oxides with Sn or Mg, HSE06's gaps were on average 31% too narrow, and HISS's and DD-PBE0's 12 and 15% off (root mean squares). What follows is of the same method in oxides of In, Ga and Zn alone. We found no measured thermodynamic level or formation energy of this defect in an amorphous film, so those and their trends with composition are unchecked. In crystalline ZnO, r²SCAN makes H on an O site a shallow donor, as is observed. Five of hydrogen's harmonic wavenumbers in crystalline ZnO and In₂O₃ were 5.3% from measured ones in r²SCAN (root mean square, with the stretches' anharmonicity taken out), which just misses our bar of 5%. This defect's two were 8% low and 5% high. HSE06's gap of amorphous InGaZnO₄ is 21% under measured ones, and DD-PBE0's and HISS's are 8 to 9% over.", "cell": {"atoms": "In36 Mg12 Zn24 O90", "side_Å": 12.78, "film's_density_g/cm³": 5.93}, "site": "cell 5, site 115 (In2Zn2), an O that was chosen at random, apart from its cell's others", "that_O_in_the_perfect_film": {"its_metals_(and_how_many_O_each_has)": "Zn at 2.07 Å (5 O), Zn at 2.14 Å (4 O), In at 2.14 Å (5 O), In at 2.16 Å (5 O)", "Bader_charge_e": -1.27, "electron's_potential_energy_over_the_mean_at_O_eV": -0.84, "atoms_within_3.5_Å_xyz": "O 0.00 0.00 0.00; Zn 1.90 0.74 0.37; Zn -0.07 -0.82 1.97; In 0.76 -0.55 -1.93; In -1.55 1.51 0.05; O 1.69 -0.14 2.27; O 1.85 1.37 -1.67; O -2.73 0.15 -1.52; O -0.88 2.47 1.83; O -0.27 -2.74 1.89"}, "cell's_gap_eV": {"r²SCAN": 0.99, "HSE06": 1.99, "DD-PBE0": 2.82, "HISS": 2.87, "HSE06, relaxed": 2.07}, "calculated_static_permittivity_in_the_correction": 13.3, "charges": [{"charge": "+1", "starting_structures": "26", "hydrogen_is": "H on metal", "hydrogen": [{"nearest_O_Å": 2.722, "its_metals": "In at 1.94 Å (4 O), In at 2.11 Å (4 O)", "Bader_charge_e": -0.45}], "from_the_chosen_site_Å": 0.46, "film's_change": {"furthest_move": "O by 1.47 Å", "move_over_0.5_Å": "3 O", "bonds_broken": "1 In–O and 1 Zn–O", "bonds_made": "1 In–O and 1 Zn–O"}, "atoms_within_3.5_Å_xyz": "H 0.00 0.00 0.00; In 0.97 -0.61 -1.57; In -1.46 1.46 0.41; Zn 2.37 0.74 0.64; O 2.04 1.29 -1.26; Zn 0.11 -0.85 2.67; O -2.60 0.09 -1.08; O 1.76 0.00 2.41; Zn -1.80 -1.05 -2.31; O -0.30 -2.48 -2.05; O -0.19 -0.16 -3.23; O -0.75 2.40 2.13; O -0.22 -2.64 2.20", "H's_wavenumbers_cm⁻¹": [1071, 684, 629], "formation_energy_eV": {"r²SCAN": 3.62, "HSE06": 3.78, "DD-PBE0": 4.17, "HISS": 4.55, "HSE06, relaxed": 3.77}, "of_which_the_images'_correction_in_r²SCAN_eV": 0.09, "a_lower_form_one_hop_away": {"hop": "from H on metal to a hydroxyl", "barrier_in_r²SCAN_eV": 0.7, "formation_energy_eV": {"r²SCAN": 2.94, "HSE06": 2.88, "DD-PBE0": 3.28, "HISS": 3.69, "HSE06, relaxed": 2.9}}, "to_add_for_a_free_energy_eV": {"for its H, against 0.05 bar of H₂": {"100 °C": 0.26}, "note": "Those two gases can't be in equilibrium together. In H₂, water sets a far lower potential for O, which wasn't calculated."}}, {"charge": "0", "starting_structures": "10, of which 1 gave electrons to the conduction band", "hydrogen_is": "H on metal", "hydrogen": [{"nearest_O_Å": 2.741, "its_metals": "Zn at 1.81 Å (3 O), In at 1.86 Å (4 O)", "Bader_charge_e": -0.46}], "trapped_electrons": {"of_the_highest_filled_level": "In with 4 O has 29% (and gains 0.48 e), Zn with 4 O has 6% (and gains 0.09 e)", "closest_of_those_metals": "In–Zn at 2.85 Å, against 2.88 in the perfect film"}, "from_the_chosen_site_Å": 0.76, "film's_change": {"furthest_move": "O by 0.24 Å"}, "trapped_electrons'_Kohn–Sham_level_eV": {"r²SCAN": -0.14, "HSE06": -0.65, "DD-PBE0": -1.41, "HISS": -1.16, "HSE06, relaxed": -0.62}, "formation_energy_eV": {"r²SCAN": 4.15, "HSE06": 3.98, "DD-PBE0": 4.0, "HISS": 4.25, "HSE06, relaxed": 3.98}}, {"charge": "−1", "starting_structures": "74, of which 9 gave electrons to the conduction band, 5 trapped their charge elsewhere in the film and 2 went to another place or bonding", "hydrogen_is": "H on metal", "hydrogen": [{"nearest_O_Å": 2.7, "its_metals": "Zn at 1.69 Å (3 O), In at 1.86 Å (4 O)", "Bader_charge_e": -0.47}], "trapped_electrons": {"of_the_highest_filled_level": "In with 4 O has 26% (and gains 0.79 e), Zn with 4 O has 11% (and gains 0.23 e)", "closest_of_those_metals": "In–Zn at 2.60 Å, against 2.88 in the perfect film"}, "from_the_chosen_site_Å": 1.3, "film's_change": {"furthest_move": "O by 0.24 Å"}, "atoms_within_3.5_Å_xyz": "H 0.00 0.00 0.00; Zn 0.84 -0.58 1.35; In -0.58 1.67 -0.58; O -2.42 1.16 0.28; O -0.39 0.03 2.74; O -1.70 0.34 -2.23; O 0.73 -2.52 1.19; O 0.15 2.73 1.12; O 2.65 0.07 1.42; In -2.84 -0.67 -0.81; Zn -2.26 0.46 2.06; Zn 3.02 0.88 -0.47; In 1.94 -0.31 -2.51; O -2.50 -1.72 0.98; In -1.17 -3.10 0.36", "H's_wavenumbers_cm⁻¹": [1569, 864, 575], "trapped_electrons'_Kohn–Sham_level_eV": {"r²SCAN": 0.09, "HSE06": -0.39, "DD-PBE0": -1.13, "HISS": -0.8, "HSE06, relaxed": -0.44}, "formation_energy_eV": {"r²SCAN": 4.51, "HSE06": 4.18, "DD-PBE0": 3.85, "HISS": 4.17, "HSE06, relaxed": 4.13}, "of_which_the_images'_correction_in_r²SCAN_eV": 0.11, "to_add_for_a_free_energy_eV": {"for its H, against 0.05 bar of H₂": {"100 °C": 0.3}, "note": "Those two gases can't be in equilibrium together. In H₂, water sets a far lower potential for O, which wasn't calculated."}}], "level_(+1/−1)_from_the_conduction_edge_eV": {"r²SCAN": 0.45, "HSE06": 0.2, "DD-PBE0": -0.16, "HISS": -0.19, "HSE06, relaxed": 0.18}, "that_level_with_the_lower_forms_one_hop_away_eV": {"r²SCAN": 0.78, "HSE06": 0.65, "DD-PBE0": 0.28, "HISS": 0.24, "HSE06, relaxed": 0.62}, "stable_charge_at_the_conduction_edge,_before_any_hop": {"r²SCAN": "+1", "HSE06": "+1", "DD-PBE0": "−1", "HISS": "−1", "HSE06, relaxed": "+1"}, "those_methods_agree_on_it": false, "formation_energy_of_this_site's_vacancy_with_no_H,_before_any_settling_elsewhere,_by_charge_eV": {"+2": {"r²SCAN": 3.35, "HSE06": 3.42, "DD-PBE0": 4.15, "HISS": 4.29, "HSE06, relaxed": 3.46}, "0": {"r²SCAN": 3.69, "HSE06": 3.49, "DD-PBE0": 3.53, "HISS": 3.87, "HSE06, relaxed": 3.48}}, "energy_of_filling_it_from_H₂,_for_each_H,_with_electrons_at_the_conduction_edge_eV": {"from charge 0 to +1": {"r²SCAN": -0.07, "HSE06": 0.3, "DD-PBE0": 0.65, "HISS": 0.67, "HSE06, relaxed": 0.29}, "from charge +2 to +1": {"r²SCAN": 0.27, "HSE06": 0.36, "DD-PBE0": 0.03, "HISS": 0.26, "HSE06, relaxed": 0.31}}, "notes": ["At charge +1, the film doesn't go back once the defect is undone, but in r²SCAN stays 0.11 eV over where it began.", "At charge 0, in r²SCAN, the highest filled level lies over the conduction edge or within 0.6 eV of it, so in a larger cell the band may take its electrons.", "At charge −1, in r²SCAN, the highest filled level lies over the conduction edge or within 0.3 eV of it, so in a larger cell the band may take its electrons.", "In DD-PBE0 and HISS, the other charge is the stable one after that hop."], "note_on_the_runs": "A run of rough relaxations has up to four, with the time of all and the steps of the longest.", "run_times": ["rough r²SCAN relaxations of a search, in our DFT code, 48 runs (162 atoms): 60 to 3,034 s each on 4 vCPUs (AMD EPYC, Intel Xeon).", "relaxations with a learned potential, and not DFT, 2 runs (162 atoms): 4 to 7 s each on one shared H100.", "r²SCAN relaxation and single point, in our DFT code, 5 runs (162 atoms): 178 to 742 s each on 8 vCPUs (AMD EPYC, Intel Xeon).", "single points in HSE06, DD-PBE0, HISS, with the search for lower states, in our DFT code, 4 runs (162 atoms): 43 to 141 s each on one H100.", "HSE06 relaxation and single point, in our DFT code, 4 runs (162 atoms): 21 to 72 s each on one H100.", "r²SCAN force constants by finite differences, in our DFT code, 3 runs (162 atoms): 174 to 288 s each on 8 vCPUs (AMD EPYC, Intel Xeon).", "the molecule O₂ in each method, in our DFT code (2 atoms): 48 s on one H200.", "the molecule H₂ in each method, in our DFT code (2 atoms): 104 s on one H200.", "single points in r²SCAN, HSE06, DD-PBE0, HISS, with the search for lower states, in our DFT code (162 atoms): 123 s on one H100.", "single points in HSE06, with the search for lower states, in our DFT code (162 atoms): 38 s on one H100."]}